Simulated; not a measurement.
{"step": "H2* → 2 H*", "covered_by": "Cl*, 10 in the cell, or 8.9 a nm²", "face": "Mo(110)", "about": "Part of a network of reactions for the thermal atomic layer deposition of Mo on itself. The slab was cut from the crystal at rev-vdW-DF2's lattice (a = 3.149 Å), and is 6.7 Å thick, with its lowest 50% of atoms held. In rev-vdW-DF2's tests of this slab with Cl, CO and an adatom, a finer k-mesh than the energies' moved an energy of adsorption by up to 0.03 eV (1.5%), a wider cell (where the site was the same) by 0.02 eV (0.8%), and more held layers by 0.02 eV (0.9%), where the percentages are of those energies' mean size. ", "method": "Plane-wave PAW DFT in our DFT code. rev-vdW-DF2 made the structures and vibrations, from starts that learned potentials proposed, and r²SCAN+rVV10, optB88-vdW and RPBE are single points on those structures. optB88-vdW is close kin to rev-vdW-DF2, so their agreement shows little. RPBE has no dispersion, so it binds large fragments too weakly, to the slab and to each other. A star marks what is adsorbed. Energies are electronic, with no zero-point energy unless they say so. PET-MAD ran with D3 dispersion. The slab is Mo64, with its lowest 32 atoms held, in a cell of 1.12 nm² by 22.5 Å, with a dipole correction. Its k-mesh is 2×2 shifted for structures and 3×3 for energies, which are extrapolated from a Gaussian smearing of 0.2 eV. Each energy had a search for lower electronic states. rev-vdW-DF2's also tested for a magnet, and the other methods have spin only where it found one. In a bond or a structure the slab's atoms are marked (s) and the layer's (l), and z is from the slab's highest atom under the layer alone. Atoms count as bonded within 1.22 times the sum of their covalent radii plus 0.1 Å, and hollows of different stacking aren't told apart. Wavenumbers are with the slab held still, so by the reduced mass the stretch of a bond to one of its atoms is too low, by up to about half where that atom is much the lighter. The layer is held still too, so the stretch of a heavy atom's bond to one of its light atoms can be several times too low. The layer's copies are spectators, and whatever the equation names is added to them. Every structure has that same count, which stay whole on the slab but are arranged anew, and its energy is taken against the layer alone, as its own search arranged it, which needn't be the lowest way. What is added can squeeze the spectators into the rest of a small cell, which can cost more than on a wide face at this coverage. Only a metal atom that is added, bare or in a complex, may bond to spectators, and not if one of its ligands is their like. Any other bond to one counts as another species, and so as another step. Whether such a layer would form, or last at a process's temperature, isn't tested here. Each reactant and product is at its lowest found, in a cell of its own with the whole layer. But H2* was sought by landing the free molecule, so a lower form may lie behind a barrier. A path may pass through such a form, and the values still count from the given one.", "the_layer_alone_in_rev-vdW-DF2": {"copies_by_their_bonds": {"Cl to 3 Mo": 10}}, "search": "The learned potential PET-MAD began 18 scans and 40 guesses with the bonds half made, tried tops in 112 further arrangements of the spectators, and refined the lowest. DFT tried 2 of its lowest paths, and a lower one may exist. Moves between sites, of the spectators too, are taken to be faster than the step.", "known_errors": ["Against 15 barriers of small molecules on Ru, Rh, Ir and NiAl, derived from measurements (three are those of functionals that match molecular beams, one of them RPBE), the mean absolute error was 0.41 eV (46% of the mean size) in rev-vdW-DF2, 0.50 (55%) in r²SCAN+rVV10, 0.35 (39%) in optB88-vdW and 0.16 (18%) in RPBE. On average rev-vdW-DF2 put the 7 from the gas 0.56 eV (77%) too low, the 5 splittings on the surface 0.29 eV (31%) too low and the 3 recombinations 0.28 eV (22%) too high. In rev-vdW-DF2, 29 differences between them of over 0.2 eV (0.87 on average) were 58% off, and 86% had the right sign. So rev-vdW-DF2 missed our pass mark (0.2 eV and 25%, with differences under 50% off and 85% right in sign). RPBE met it. Trends between faces are barely tested. No measured case had a halogen, a precursor or a large ligand, or was on Mo or a silicide.", "That check is of clean faces. Among spectators only two values were checked, water's binding among O on Ru and CO's barrier to burning among O on Rh (with 0.44 of a layer, against the measured 0.5), and the mean absolute error was 0.18 eV (20% of the mean size) in rev-vdW-DF2, 0.33 (37%) in r²SCAN+rVV10, 0.18 (21%) in optB88-vdW and 0.27 (30%) in RPBE. These are too few for a pass.", "A lower arrangement may exist. A fragment that is no step's reactant has seldom had such a start.", "Of 161 random states and tops on covered faces, a search twice as long from another seed found one lower by over 0.1 eV for 29 (18%), by 1.12 eV at most, and only a higher one for 25. It found one for 1 of the 2 that had none.", "In 14 random cases with no spin in the narrower cells, VASP's r²SCAN+rVV10 gave the saddles' heights over their two ends within 0.008 eV of this program's on average (1.0% of their mean size), and 0.04 eV at worst."], "outcome": "The top is a saddle that was converged on DFT's forces, with a negative curvature along its mode. DFT relaxations from its two sides gave the structures before and after it. Those could stop at 0.05 eV/Å, so either may be a shelf and no true minimum.", "top_above_the_reactants_eV": {"covered": {"rev-vdW-DF2": 0.57, "r²SCAN+rVV10": 0.45, "optB88-vdW": 0.68, "RPBE": 0.83, "range": "0.38 eV, 60% of their mean size (0.23 eV without RPBE)"}, "clean": {"rev-vdW-DF2": 0.07, "r²SCAN+rVV10": 0.05, "optB88-vdW": 0.09, "RPBE": 0.07}}, "top_above_the_free_molecule_eV": {"covered": {"rev-vdW-DF2": 0.52, "r²SCAN+rVV10": 0.4, "optB88-vdW": 0.61, "RPBE": 0.88, "range": "0.48 eV, 80% of their mean size (0.21 eV without RPBE)", "signs": "agree"}, "clean": {"rev-vdW-DF2": -0.33, "r²SCAN+rVV10": -0.45, "optB88-vdW": -0.27, "RPBE": -0.14}}, "top_above_the_products_eV": {"covered": {"rev-vdW-DF2": 0.92, "r²SCAN+rVV10": 1.04, "optB88-vdW": 0.89, "RPBE": 0.8, "range": "0.24 eV, 26% of their mean size (0.15 eV without RPBE)"}, "clean": {"rev-vdW-DF2": 1.08, "r²SCAN+rVV10": 1.18, "optB88-vdW": 1.08, "RPBE": 1.02}}, "reaction_energy_eV": {"covered": {"rev-vdW-DF2": -0.35, "r²SCAN+rVV10": -0.59, "optB88-vdW": -0.22, "RPBE": 0.03, "range": "0.62 eV, 208% of their mean size (0.37 eV without RPBE)", "signs": "too near zero to tell"}, "clean": {"rev-vdW-DF2": -1.01, "r²SCAN+rVV10": -1.13, "optB88-vdW": -0.99, "RPBE": -0.95}}, "rise_of_the_top_from_the_clean_face_eV": {"rev-vdW-DF2": 0.86, "r²SCAN+rVV10": 0.85, "optB88-vdW": 0.88, "RPBE": 1.01, "range": "0.16 eV, 18% of their mean size (0.03 eV without RPBE)", "signs": "agree"}, "entrance": {"about": "A rough estimate of what it costs to get through the layer. PET-MAD pressed the molecule through the layer onto the slab and lifted it off in several ways, and DFT relaxed only the highest point of the lowest one or two, with the height of its centre held and springs that keep its bonds from stretching far, which can raise it. A point whose layer then moved by over 0.8 Å is passed over, so the easiest way in may be lower. It lay 2.2 Å from the slab. That is no saddle, it includes any rearranging of the layer, and the factor has no entropy.", "above_the_free_molecule_eV": {"rev-vdW-DF2": 0.5, "r²SCAN+rVV10": 0.43, "optB88-vdW": 0.53, "RPBE": 0.85, "range": "0.42 eV, 73% of their mean size (0.10 eV without RPBE)", "signs": "agree"}, "°C": [200, 300, 400], "log10_Boltzmann_factor": {"rev-vdW-DF2": [-5.3, -4.4, -3.7], "r²SCAN+rVV10": [-4.6, -3.8, -3.2], "optB88-vdW": [-5.6, -4.6, -3.9], "RPBE": [-9.1, -7.5, -6.4], "range": [4.5, 3.7, 3.2], "range_without_RPBE": [1.0, 0.8, 0.7]}}, "rates": {"about": "By transition-state theory, at kT/h over the highest in free energy of the top and the two sides, with no tunnelling, diffusion or count of equivalent paths. Where two fragments meet, a constant is per site, and is to be multiplied by both coverages. The adsorbate's atoms vibrate harmonically on a rigid slab, with imaginary modes and those under 50 cm⁻¹ raised to that, which understates the entropy of what is loosely bound. They leave out the layer's own vibrations and the entropy of its arrangements.", "°C": [200, 300, 400], "forward": {"rev-vdW-DF2_zero_point_change_to_the_top_eV": 0.04, "rev-vdW-DF2_prefactor_over_the_top_at_300_°C_per_s": "6.1e+09", "log10_rate_constant_per_s": {"rev-vdW-DF2": [3.5, 4.4, 5.1], "r²SCAN+rVV10": [4.7, 5.4, 5.9], "optB88-vdW": [2.3, 3.5, 4.3], "RPBE": [0.7, 2.2, 3.2], "range": [4.0, 3.2, 2.7], "range_without_RPBE": [2.4, 1.9, 1.6]}}, "backward": {"rev-vdW-DF2_zero_point_change_to_the_top_eV": -0.05, "rev-vdW-DF2_prefactor_over_the_top_at_300_°C_per_s": "1.7e+13", "log10_rate_constant_per_s": {"rev-vdW-DF2": [3.8, 5.5, 6.7], "r²SCAN+rVV10": [2.5, 4.5, 5.8], "optB88-vdW": [4.1, 5.8, 7.0], "RPBE": [5.2, 6.6, 7.7], "range": [2.7, 2.1, 1.9], "range_without_RPBE": [1.6, 1.3, 1.2]}}, "from_the_gas": {"about": "Of an ideal gas that is trapped at every collision, and then either leaves or takes this step, on 15 sites a nm². It assumes a free way to where the path begins, which may be a ready hole in the layer, so the real chance may be orders of magnitude lower, as by the entrance's factor.", "collisions_per_site_and_s_at_10_Pa": [57000.0, 52000.0, 48000.0], "log10_chance_per_collision_if_the_way_in_is_free": {"rev-vdW-DF2": [-7.8, -6.7, -6.0], "r²SCAN+rVV10": [-6.5, -5.7, -5.1], "optB88-vdW": [-8.8, -7.6, -6.7], "RPBE": [-11.6, -9.9, -8.7], "range": [5.1, 4.2, 3.6], "range_without_RPBE": [2.3, 1.9, 1.6]}}}, "in_rev-vdW-DF2": {"apart": {"H2*": "it lies clear of the slab", "H*": "H to 3 Mo"}, "along_the_path": {"before": {"eV_against_the_top_on_the_structures_mesh": -0.06, "parting_H1–H2_Å": 0.83, "bonded": "H to 1 Mo (×2)"}, "top": {"eV_against_the_top_on_the_structures_mesh": 0.0, "parting_H1–H2_Å": 0.98, "bonded": "H to 1 Mo (×2)"}, "after": {"eV_against_the_top_on_the_structures_mesh": -0.65, "parting_H1–H2_Å": 2.56, "bonded": "H to 3 Mo (×2)"}}, "at_the_top": {"bonds_to_the_slab_Å": {"H1–Mo(s)": [1.8], "H2–Mo(s)": [1.81]}, "own_bonds_Å": {"H1–H2": 0.98}, "bader_charge_e": -0.23, "bader_charges_e": {"H1": -0.12, "H2": -0.12}, "work_function_eV": {"the_layer_alone": 4.63, "with_it": 4.59}, "wavenumbers_cm-1": "420i 417 590 808 1697 1880", "to_the_nearest_spectators_Å": ["H2–Cl(l) 2.55", "H1–Cl(l) 2.58", "H1–Cl(l) 2.64"], "structure_Å": "H1 0.00 0.00 1.22; H2 0.75 -0.62 1.16; Mo(s) 0.88 0.43 -0.30; Cl(l) 0.34 -3.07 1.75; Cl(l) -2.22 -1.22 1.73; Cl(l) -1.51 2.10 1.73"}}, "notes": ["H2* is bound differently on the clean face (H to 1 Mo (×2)), so the two faces' values are of unlike states."], "doubts": ["Some of these results are doubtful; see the notes after them."], "notes_on_the_results": {"doubts": ["On PET-MAD 17 of 40 starts of H2* on the clean face broke up, so it may split as it lands. Its state is only the lowest that stayed whole."]}, "run_times": ["a search for a fragment's layers with the learned potential PET-MAD (80 atoms): 1,005 s on 16 vCPUs (AMD EPYC).", "anneals by molecular dynamics, and relaxations with a learned potential, and not DFT (74 atoms): 76 s on one shared H100.", "relaxations with a learned potential, and not DFT (74 atoms): 2 s on one shared H100.", "rev-vdW-DF2 relaxation of a slab in our DFT code, 5 runs (74 atoms): 46 to 90 s each on 16 vCPUs (AMD EPYC).", "rev-vdW-DF2 single point on a slab in our DFT code, with a search for lower electronic states, 3 runs (74 to 76 atoms): 24 to 281 s each on 16 vCPUs (AMD EPYC).", "a search for a fragment's poses with the learned potential PET-MAD (66 atoms): 113 s on 16 vCPUs (AMD EPYC).", "a search for a step's saddles with the learned potential PET-MAD, 2 runs (66 to 76 atoms): 154 to 884 s each on 16 vCPUs (AMD EPYC).", "a search for a fragment's poses among spectators with the learned potential PET-MAD (76 atoms): 262 s on 16 vCPUs (AMD EPYC).", "rev-vdW-DF2 search for a saddle and its ends in our DFT code, with the learned potential PET-MAD choosing the steps (76 atoms): 714 s on 16 vCPUs (AMD EPYC).", "r²SCAN+rVV10 single point on a slab in our DFT code, with a search for lower electronic states, 2 runs (74 to 76 atoms): 142 to 186 s each on 16 vCPUs (AMD EPYC).", "optB88-vdW single point on a slab in our DFT code, with a search for lower electronic states, 2 runs (74 to 76 atoms): 40 to 41 s each on 16 vCPUs (AMD EPYC).", "RPBE single point on a slab in our DFT code, with a search for lower electronic states, 2 runs (74 to 76 atoms): 28 to 37 s each on 16 vCPUs (AMD EPYC).", "rev-vdW-DF2 force constants of an adsorbate by finite differences in our DFT code (76 atoms): 129 s on 16 vCPUs (AMD EPYC)."]}